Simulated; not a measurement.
{"formula": "Mg2Rh9Ir", "space_group": "P4/mmm", "property": "electric field gradients and quadrupole couplings", "method": {"name": "r²SCAN", "program": "dft", "known_error": "These runs use's own PAW data, which differ from the ground state's."}, "notes": ["The gradients are for atoms at rest. Vzz is the tensor's principal value of largest size. A coupling is the size of eQVzz/h, for the isotope's tabulated quadrupole moment Q (Stone, IAEA, INDC(NDS)-0833, 2021). A site's number counts its element's sites in the structure's order.", "Spin–orbit coupling is left out, which can move the gradients at and beside Ir. In our tests it moved some heavy elements' by next to nothing, and Bi's in Bi₂Se₃ by over half."], "caution": "Some of these results are doubtful; see the notes after them.", "values": {"sites": {"Mg": {"Vzz_1e21_V_per_m2": 0.15, "asymmetry": 0.0, "isotope": "25Mg", "quadrupole_coupling_size_MHz": 0.741, "highest_NQR_line_MHz": 0.222}, "Rh1": {"Vzz_1e21_V_per_m2": null}, "Rh2": {"Vzz_1e21_V_per_m2": 2.11, "asymmetry": 0.06}, "Rh3": {"Vzz_1e21_V_per_m2": -2.29, "asymmetry": 0.0}, "Rh4": {"Vzz_1e21_V_per_m2": -1.15, "asymmetry": 0.05}, "Ir": {"Vzz_1e21_V_per_m2": -2.61, "asymmetry": 0.0, "Vzz_axis": "along c", "isotope": "191Ir", "quadrupole_coupling_size_MHz": 51.4, "highest_NQR_line_MHz": 25.7}}}, "structure": {"cell": {"a": 3.818, "c": 11.603}, "sites": [["Mg", "2g", 0, 0, 0.334], ["Rh", "1c", 0.5, 0.5, 0], ["Rh", "2e", 0, 0.5, 0.5], ["Rh", "2h", 0.5, 0.5, 0.3309], ["Rh", "4i", 0, 0.5, 0.161], ["Ir", "1a", 0, 0, 0]], "relaxed_in": "r²SCAN", "starting_structure": "a calculated one from the Alexandria database"}, "ground_state": {"method": "r²SCAN", "program": "dft", "energy_above_hull_meV_per_atom": 64, "magnetic_order": "none"}, "notes_on_the_results": {"notes": ["In 10²¹ V/m², Vzz comes out as −0.99 (asymmetry 0.00) at Rh1. That isn't given as a value, since it changes much with the k-points.", "At Ir, a coarser mesh of k-points changes the gradient by 14%.", "By Löwdin's projections in the DFT code, Ir's d orbitals hold 7.81 electrons, and dxy + dx²−y² − (dxz + dyz)/2 − dz² is +0.01, with z along the axis of Vzz. These counts move charge from anions to cations, so they compare only between sites with like neighbours, and to about 0.03 electron. A positive imbalance makes Vzz more positive, but uneven p orbitals, which aren't counted, often outweigh it.", "The gradient at Ir is less sure than the known error says.", "At Mg, Rh2, Rh3 and Rh4, a coarser mesh of k-points may change the gradient by up to a quarter, or by 0.04 × 10²¹ V/m² where it is small."]}, "run_times": {"this_property": ["r²SCAN single point with electric field gradients (12 atoms, 1,152 k-points): 42 s on 4 vCPUs (Intel Xeon).", "r²SCAN single point with electric field gradients on a coarser k-mesh as a check (12 atoms, 486 k-points): 28 s on 4 vCPUs (Intel Xeon).", "r²SCAN single point (12 atoms, 486 k-points): 52 s on 4 vCPUs (Intel Xeon).", "Together these used 8.1 vCPU-minutes."]}}